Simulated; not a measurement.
{"formula": "Ca3Al2P4", "space_group": "Pnnm", "property": "dielectric response", "method": {"name": "r²SCAN perturbation theory, at 0 K", "program": "dft", "known_error": "In our tests against measurements, in r²SCAN, electronic permittivities of main-group and closed-shell compounds were typically 4% too high (65 crystals), and static ones under 20 were 4% off (85, mostly measured at room temperature)."}, "notes": ["In our tests on crystals that have gaps under 1.5 eV and no Pb or Bi, the electronic permittivity was up to 40% off.", "The indices and the reflectance, at normal incidence, hold well below the gap and above the vibrations, and the polarisability is by Clausius and Mossotti's relation. A single permittivity is a mean over directions, and the single index and the reflectance follow from the mean electronic permittivity. The principal indices are listed lowest first, and the birefringence is their spread.", "Tensors have x along a and y in the plane of a and b, and a Born tensor is that of the atom at its site's listed position, with a row for each direction of the field. An element's sites are numbered in the structure's order.", "The listed frequencies are harmonic, at Γ and transverse, with each degenerate set given once. Stability away from Γ wasn't calculated.", "The remaining notes are on the crystal's structure and ground state.", "The gap in r²SCAN is typically 20 to 30% too narrow, by our tests."], "caution": "Some of these results are doubtful; see the notes after them.", "structure": {"cell": {"a": 6.6, "b": 15.237, "c": 3.987}, "sites": [["Ca", "2a", 0, 0, 0], ["Ca", "4g", 0.2902, 0.2002, 0], ["Al", "4g", 0.1226, 0.4182, 0], ["P", "4g", 0.234, 0.5667, 0], ["P", "4g", 0.2621, 0.8392, 0]], "relaxed_in": "r²SCAN", "starting_structure": "a calculated one from the Open Quantum Materials Database"}, "values": {"static_permittivity": 14.1, "electronic_permittivity": 7.59, "ionic_permittivity": 6.54, "refractive_index": 2.75, "principal_refractive_indices": [2.708, 2.754, 2.802], "birefringence": 0.094, "reflectance_below_the_gap": 0.218, "electronic_polarisability_Å3_per_formula_unit": 32.9, "static_permittivity_tensor": [[15.8, 0, 0], [0, 13.2, 0], [0, 0, 13.3]], "electronic_permittivity_tensor": [[7.33, 0, 0], [0, 7.59, 0], [0, 0, 7.85]], "born_charges_e": [{"site": "Ca1", "mean": 2.2, "tensor": [[2.9, -0.03, 0], [-0.17, 1.54, 0], [0, 0, 2.14]]}, {"site": "Ca2", "mean": 2.4, "tensor": [[1.96, -0.47, 0], [-0.24, 2.96, 0], [0, 0, 2.29]]}, {"site": "Al", "mean": 2.21, "tensor": [[1.96, -0.22, 0], [-0.28, 2.09, 0], [0, 0, 2.6]]}, {"site": "P1", "mean": -2.8, "tensor": [[-2.97, 0.05, 0], [0.22, -2.9, 0], [0, 0, -2.53]]}, {"site": "P2", "mean": -2.92, "tensor": [[-2.4, -0.17, 0], [-0.13, -2.92, 0], [0, 0, -3.43]]}], "infrared_active_frequencies_cm-1": [66, 101, 143, 144, 173, 173, 185, 186, 189, 208, 212, 243, 261, 268, 273, 311, 316, 324, 391, 407, 422, 447], "permittivity_that_each_adds": [0.01, 0.95, 0.01, 0.37, 0.02, 0.06, 0.08, 0.0, 0.09, 0.02, 0.91, 1.04, 0.16, 0.51, 0.17, 0.0, 0.1, 1.21, 0.38, 0.37, 0.07, 0.0], "other_optical_frequencies_cm-1": [86, 93, 102, 134, 143, 144, 152, 158, 165, 166, 170, 178, 192, 228, 234, 240, 241, 256, 267, 270, 320, 323, 326, 328, 343, 368, 378, 415, 421], "highest_polar_longitudinal_frequency_cm-1": 447}, "ground_state": {"method": "r²SCAN", "program": "dft", "energy_above_hull_meV_per_atom": 0, "magnetic_order": "none"}, "notes_on_the_results": {"notes": ["The k-mesh may be coarse for the vibrations. It wasn't refined further, since a small error in their forces would change the static permittivity by under 4%.", "The least direct gap is only 1.27 eV in r²SCAN, whose gaps are usually too narrow, so the electronic permittivity and the figures that grow with it may be too large. In our tests r²SCAN's ε∞ was 7% above measurement in GaAs, but 29% in Cu₂O, whose band edge has d states.", "Of the 6.54 that the ions add to the mean permittivity, 1.21 comes from the vibration at 324 cm⁻¹ (kinetic energy 52% P and 45% Al), 1.04 from that at 243 cm⁻¹ (56% Ca and 38% P) and 0.95 from that at 101 cm⁻¹ (77% Ca and 16% P). The polar vibrations' mean frequency, weighted by what each adds and taken over inverse squares, is 187 cm⁻¹.", "The lowest optical vibration's kinetic energy is 51% P, 25% Ca and 25% Al, and the highest one's 52% Al and 44% P.", "The structure's symmetry forbids piezoelectricity."]}, "run_times": {"this_property": ["r²SCAN DFPT Γ-point phonons, permittivity and Born charges with their ground state (18 atoms, 56 k-points, 231-point k-mesh for the density and further k-points of its own for the field's response): 3.2 min on 16 vCPUs (Intel Xeon)."]}}